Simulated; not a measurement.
{"formula": "MoRhPt3", "space_group": "Cm", "property": "plasma frequency and Fermi velocity", "method": {"name": "r²SCAN", "program": "The DFT code and BoltzTraP2 26.3.1", "known_error": "In our tests on 28 metals, its plasma frequencies missed the measured ones by 13% in the median and were mostly too high, most of all in the magnets Fe and FeSn, at 1.7 and 2.6 times the measured."}, "notes": ["BoltzTraP2 interpolated the bands from 2871 irreducible k-points. The sums over the Fermi surface are at 300 K, without spin–orbit coupling. The plasma frequency is Drude's, unscreened. All electrons are taken to have one mean free path λ, which isn't calculated. Correlations that make electrons heavier are left out."], "structure": {"cell": {"a": 14.178, "b": 3.881, "c": 5.532, "beta": 100.43}, "sites": [["Mo", "2a", 0, 0, 0], ["Mo", "2a", 0.2186, 0, 0.5999], ["Rh", "2a", 0.4092, 0, 0.7205], ["Rh", "2a", 0.7992, 0, 0.4124], ["Pt", "2a", 0.0096, 0, 0.5152], ["Pt", "2a", 0.2025, 0, 0.1028], ["Pt", "2a", 0.4131, 0, 0.213], ["Pt", "2a", 0.6063, 0, 0.8066], ["Pt", "2a", 0.6082, 0, 0.3088], ["Pt", "2a", 0.8069, 0, 0.9028]], "relaxed_in": "r²SCAN", "starting_structure": "a calculated one from the Alexandria database"}, "values": {"plasma_frequency_eV": 3.0, "rms_fermi_velocity_1e5_m_per_s": 2.66, "resistivity_times_mean_free_path_1e-16_ohm_m2": 16.2, "lowest_plasma_frequency_eV": 2.62, "highest_plasma_frequency_eV": 3.62, "resistivity_times_mean_free_path_along_best_axis_1e-16_ohm_m2": 12.0, "resistivity_times_mean_free_path_along_worst_axis_1e-16_ohm_m2": 19.9}, "ground_state": {"method": "r²SCAN", "program": "dft", "energy_above_hull_meV_per_atom": 38, "magnetic_order": "none"}, "notes_on_the_results": {"notes": ["The plasma frequency is 3.62 eV at 2° from c, 2.65 at 2° from the normal to the bc plane and 2.62 along b, with a root mean square of 3.00. On their own k-mesh, these sums have 0.73 states per eV and atom at the Fermi level.", "The resistivity times λ is 12.0 × 10⁻¹⁶ Ω m² along c, 19.2 normal to the bc plane and 19.9 along b, with a harmonic mean of 16.2."]}, "run_times": {"this_property": ["r²SCAN single point with band energies, 9 runs (10 atoms, 360 k-points): from 18 s (bands at 164 k-points) to 57 s (bands at 1,016 k-points) on 16 vCPUs (AMD EPYC), summing to 5.0 min.", "BoltzTraP2, band interpolation and Boltzmann transport, 4 runs (10 atoms, 9 bands): from 4 s (164 irreducible k-points) to 39 s (2,871 irreducible k-points) on 4 vCPUs (Intel Xeon), summing to 53 s.", "Together these used 83 vCPU-minutes."]}}